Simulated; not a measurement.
{"formula": "FrFeCl3", "space_group": "C2/c", "property": "relaxed structure and formation energy", "method": {"name": "r²SCAN+U+rVV10 (U = 2.5 eV on Fe)", "program": "dft", "known_error": "On oxides and halides with a U in our tests, it missed measured formation enthalpies by 0.03 eV per atom and volumes by 2% on average."}, "notes": ["DFT took every step of the relaxation. No distortion of lower symmetry was looked for, except any that an order of spins or orbitals brings, so the crystal may be unstable against one.", "The values with spin–orbit coupling rest on a further run, with no atom moved and the spins started along c. All the others leave it out.", "The hull is built from a list of measured and predicted phases of these elements, in the same method. Most of those were relaxed by a learned potential and then loosely by DFT, which in a few left the potential's cell as it was.", "The energies of the metals with a U, and of O₂, F₂ and Cl₂, each have a shift that is fitted to measured formation enthalpies.", "A label such as Cl1 counts that element's sites, in the structure's order.", "The formation energy is relative to bcc Fr (a calculated form, as the solid has never been made), Fe's fitted energy and Cl₂'s fitted energy.", "Nearly all the compounds of Fr from which the hull is built are copies of like elements' compounds, so a missing competing phase is likelier than usual.", "Francium has no stable isotope, so this crystal is radioactive.", "Its gap is called direct or indirect in the zone of the magnetic cell, which is twice as large as the crystal's primitive cell and folds its bands.", "In our tests on five chlorides and bromides, the gap in r²SCAN with a U was up to 1.5 eV too narrow.", "r²SCAN+U+rVV10 can choose the wrong magnetic order, or give one to a crystal that really has none.", "With a U, an order of the d orbitals can distort a crystal far more than it really does."], "caution": "Some of these results are doubtful; see the notes after them.", "structure": {"cell": {"a": 7.277, "b": 12.679, "c": 6.028, "beta": 90.97}, "sites": [["Fr", "4e", 0, 0.3328, 0.25], ["Fe", "4a", 0, 0, 0], ["Cl", "4e", 0, 0.8427, 0.25], ["Cl", "8f", 0.2355, 0.0783, 0.2448]], "relaxed_in": "r²SCAN+U+rVV10 (U = 2.5 eV on Fe)", "before_relaxation": {"source": "a guess, made by putting other elements into another crystal's structure, with its cell estimated from like compounds, by learned potentials and a fit to DFT's volumes", "space_group": "P6_3/mmc", "cell": {"a": 7.443, "c": 5.92}, "sites": [["Fr", "2c", "1/3", "2/3", 0.25], ["Fe", "2a", 0, 0, 0], ["Cl", "6h", 0.8436, 0.6872, 0.25]]}}, "values": {"formation_energy_eV_per_atom": -1.707, "energy_above_hull_meV_per_atom": 0, "band_gap_eV": 2.98, "gap_is_direct": false, "least_direct_gap_eV": 3.0, "density_g_per_cm3": 4.6, "volume_Å3_per_atom": 27.81, "magnetic_order": "antiferromagnetic", "kind_of_order_is_decided_in_this_method": true, "net_moment_μB_per_formula_unit": 0.0, "formation_energy_with_spin_orbit_eV_per_atom": -1.706, "band_gap_with_spin_orbit_eV": 2.97, "dimensions_of_bonding": 3, "is_polar": false, "nearest_neighbours_Å": {"Fe–Cl": 2.45, "Fr–Cl": 3.64}, "neighbours": {"Fr": "12 Cl at 3.64 to 3.75 Å [FrCl₁₂ anticuboctahedron]", "Fe": "6 Cl (2 at 2.45, 2 at 2.50 and 2 at 2.53 Å) [FeCl₆ octahedron, angles 87 to 93°]", "Cl1": "2 Fe at 2.50 Å (74° apart) and 4 Fr (2 at 3.64 and 2 at 3.75 Å)", "Cl2": "2 Fe at 2.45 and 2.53 Å (75° apart) and 4 Fr (1 at 3.65, 1 at 3.66 and 2 at 3.75 Å)"}, "shortest_distances_of_other_pairs_Å": {"Fe–Fe": 3.01}, "lowest_mixture_of_other_formulas": [{"formula": "Fr2FeCl4", "space_group": "I4/mmm", "share_of_atoms": 0.6, "formation_energy_eV_per_atom": -1.839, "structure_is_by_analogy": true}, {"formula": "FrFe4Cl9", "space_group": "I4_1/a", "share_of_atoms": 0.4, "formation_energy_eV_per_atom": -1.392, "structure_is_by_analogy": true}], "energy_above_that_mixture_meV_per_atom": -46}, "notes_on_the_results": {"notes": ["The lowest orders that were compared lie within 1 meV per magnetic atom of each other, so in this method the crystal would order only below about 10 K, if at all, unless other pairs of spins couple more strongly.", "The crystal's relaxation began in space group P6_3/mmc with 10 atoms in the primitive cell, and didn't keep that symmetry.", "Through its 6 Cl, Fe shares faces with 2 Fe. That count leaves out Fr.", "Another structure of this formula, one built by analogy with a form of CsFeCl₃, in space group C2/m, is level with the crystal, and has nearly the same volume.", "Occupations of the d shells' natural orbitals, out of 1 for each spin, with U = 2.5 eV on Fe: Fe, majority 1.00 × 5 and minority 0.99, 0.14, 0.10, 0.03 × 2.", "The electrons with a U may settle in several states, and this is the lowest that a search found in this cell. The orbitals with a U have less symmetry than the starting structure, and the atoms were free to follow."]}, "run_times": {"relaxation_and_ground_state": ["r²SCAN+U+rVV10 single point, 15 runs: from 12 s (10 atoms, 24 k-points, light settings) to 4.4 min (10 atoms, 32 k-points, spin-polarised) on 4 vCPUs (AMD EPYC), summing to 26 min.", "r²SCAN+U+rVV10 single point, 5 runs (20 atoms, spin-polarised, light settings): from 19 s to 70 s (both of those: 12 k-points) on 16 vCPUs (AMD EPYC), summing to 4.5 min.", "r²SCAN+U+rVV10 search for the lowest filling of the orbitals, 3 runs (spin-polarised, light settings): from 57 s (20 atoms, 6 k-points) to 3.9 min (10 atoms, 12 k-points) on 4 vCPUs (AMD EPYC), summing to 8.3 min.", "r²SCAN+U+rVV10 relaxation (10 atoms, 36 k-points, spin-polarised, 7 steps): 7.0 min on 4 vCPUs (AMD EPYC).", "r²SCAN+U+rVV10 relaxation, 6 runs (spin-polarised): from 1.9 min (10 atoms, 150 k-points, 2 steps) to 12 min (20 atoms, 96 k-points, 4 steps) on 16 vCPUs (AMD EPYC), summing to 29 min.", "r²SCAN+U+rVV10 single point with band energies, 3 runs (20 atoms, spin-polarised): from 60 s (12 k-points, bands at 13 k-points) to 4.4 min (96 k-points, bands at 92 k-points) on 16 vCPUs (AMD EPYC), summing to 7.9 min.", "r²SCAN+U+rVV10+SOC single point with band energies (20 atoms, 12 k-points, bands at 13 k-points): 4.2 min on 16 vCPUs (AMD EPYC).", "Together these used 15 vCPU-hours."]}}